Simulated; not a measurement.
{"material": "amorphous SiO₂/largely crystalline HfO₂ with an oxide layer of Ac, at 10.9×10¹⁴ cations/cm²", "family": "thinner and thicker dipole layers between amorphous silica and largely crystalline hafnia", "design": {"dopant": "Ac", "codopant": null, "share": 50, "cations": 12}, "added_cations_1e14_per_cm2": {"Ac": 10.88}, "method": "Learned potentials made this structure. NEP89 quenched the two films, and PET-MAD relaxed them, and then, with every mass set to 25 u, melted the middle of the stack at 5000 K, held it at 3200 K for 4.5 ps, cooled it to 1400 K in 9 ps and then to 100 K, and relaxed it. r²SCAN at 500 eV (PAW, Γ point, dipole correction) then relaxed it for up to 12 steps, towards 0.12 eV/Å. Atoms tagged 0 stayed where the potentials put them, and those tagged 2 moved as one body. The undoped stacks' and crystalline oxides' values were calculated beforehand in the DFT code, with the same PAW files. A threshold shift is the vacuum step of a blank, which is the same stack with a layer of HfO₂, less this stack's. The blank's layer has as many cations as this one. What HSE06 adds to the blank is taken from a blank with eight. No cell was tested for whether bonds still join the silica to the hafnia.", "check_against_measurements": "At this dose the method failed its check. With La, Al and Y, mean shifts from the blank were 0.37 V off, where predicting no shift gives 0.29, though the three came out in the measured order. From the stack with no layer, which wasn't the check's zero, they were 0.20 V off. The measured values were interpolated or scaled from other doses, and the other elements and quantities are unchecked at this one. No measured shift was compared for Ac.", "limits": "There is no silicon channel, gate metal or fixed charge, and the layer was put at the interface by hand. The potentials have no explicit long-range electrostatics. PET-MAD's energies favour large dipoles more than r²SCAN's do, so it probably exaggerates differences between layers. The slab's free faces can set its gap. The melt's height is fixed by an assumed volume for each oxide, which the added thickness mostly repeats.", "note": "This is one small glass. Its step scatters from glass to glass by 0.6 to 1.2 V, depending on the layer, so only the mean of many is a prediction. A state's shares are as the DFT code divides it among the atoms, and another division would give other shares.", "zero_of_the_shifts": "The blank only adds HfO₂ to HfO₂, which should shift nothing, yet its vacuum step lies 0.41 ± 0.05 V from that of the stack with no layer, for an unknown cause. So the zero of these shifts is unsure by about that much, and those from the blank were mostly more negative than the measured ones.", "threshold_shift_of_all_cells_V": {"mean": -0.761, "standard_error": 0.081, "cells": 127, "mean_from_the_stack_with_no_layer": -0.349}, "r2SCAN": {"vacuum_step_hafnia_less_silica_eV": -1.69, "slab_gap_eV": 3.548, "highest_filled_state_shares": {"O": 0.94, "Si": 0.02, "Hf": 0.0, "Ac": 0.04}, "lowest_empty_state_shares": {"O": 0.42, "Si": 0.0, "Hf": 0.58, "Ac": 0.0}, "threshold_shift_V": -0.066, "largest_force_left_eV_per_angstrom": 0.1, "dopants": {"Ac": {"effective_coordination_number": 5.69, "oxygen_bond_angstrom": 2.529, "share_of_its_oxygens_on_Si": 0.41, "share_of_its_oxygens_on_Hf": 0.57}}, "Si_O_Si_bridges": 40, "oxygens_on_one_Si": 16, "O_O_bonds": 0}, "structure_from_the_learned_potentials": {"cell_angstrom": [10.5, 10.5, 31.0], "elements": "O O O O O O O O O Si O O Si Si O Si Si Si O O O O O O O Si O O O O O Si O O O O O O O O O O Si Si Si O Si O O O Si O O O Si Si O O Si Si Si O Si O Si Si O O Si O Si Si O Hf O O Hf Hf Hf O O Hf Hf O O O O Hf O O O O Hf Hf Hf Hf Hf O O O O Hf Hf O O O Hf O Hf O O O Hf Hf O O Hf O O Hf O Hf O O O Hf Hf O O O O O O Hf O O O O O O O O O O Ac O O O O O Ac Ac Ac Ac O Ac Ac Ac O O O O O Ac O Ac O O O Ac O O Ac O", "tags": "011011101101010001010010001001110010000111001101111111010001000001001111211122121221111211221111112221122222122211212222221212211111221222121111111111111111111111111111111111", "positions_angstrom": [[2.528, 2.356, 7.572], [2.503, 7.563, 10.721], [9.722, 1.0, 9.912], [9.384, 2.866, 5.299], [1.883, 0.539, 15.246], [9.888, 5.296, 12.352], [8.41, 4.417, 14.447], [5.701, 1.542, 7.957], [5.092, 1.778, 10.483], [2.394, 8.467, 9.41], [9.777, 0.232, 5.569], [9.09, 3.163, 11.296], [1.121, 2.605, 8.346], [8.672, 9.959, 12.034], [4.651, 5.591, 5.029], [5.046, 5.304, 8.184], [5.757, 1.38, 6.344], [10.095, 9.961, 9.478], [10.267, 6.33, 7.385], [7.858, 0.796, 11.561], [6.161, 8.542, 7.687], [0.676, 4.146, 8.189], [5.4, 7.668, 12.702], [8.3, 8.687, 6.017], [2.06, 7.514, 8.17], [2.782, 2.344, 5.953], [5.28, 10.443, 12.391], [6.246, 7.569, 5.244], [6.214, 5.723, 7.152], [2.972, 6.093, 13.463], [1.195, 9.622, 9.571], [8.777, 4.804, 11.187], [2.756, 3.814, 5.266], [6.211, 10.37, 5.87], [7.454, 2.459, 9.483], [10.495, 1.789, 7.505], [9.468, 9.701, 8.023], [2.093, 6.323, 5.86], [4.251, 1.66, 5.731], [3.859, 9.083, 9.021], [1.392, 2.306, 9.891], [6.04, 8.759, 10.364], [6.706, 8.83, 6.19], [8.045, 3.649, 5.886], [5.915, 9.002, 11.97], [3.37, 1.827, 12.457], [3.29, 5.213, 5.848], [7.354, 5.343, 11.677], [2.046, 9.676, 12.958], [4.949, 6.626, 9.182], [4.9, 1.557, 12.098], [5.386, 4.037, 9.161], [7.492, 8.982, 12.588], [0.266, 3.18, 13.857], [1.117, 7.121, 6.899], [8.491, 1.872, 10.53], [1.428, 1.684, 5.305], [7.371, 4.934, 5.057], [9.78, 4.975, 8.151], [2.335, 9.611, 14.521], [6.162, 5.963, 5.546], [6.855, 2.518, 5.909], [9.676, 9.382, 6.453], [8.59, 4.231, 7.326], [10.389, 1.69, 5.873], [5.272, 8.267, 9.015], [3.717, 4.89, 7.378], [0.492, 8.458, 6.207], [9.926, 4.526, 13.9], [9.253, 5.27, 9.689], [5.847, 2.454, 9.255], [2.856, 1.457, 16.242], [3.633, 9.084, 25.971], [6.58, 4.446, 18.626], [0.17, 0.117, 22.352], [7.319, 5.338, 22.211], [1.884, 2.684, 25.54], [1.884, 7.932, 25.538], [1.061, 7.289, 19.08], [7.136, 6.643, 25.907], [1.668, 4.005, 19.518], [3.633, 5.268, 24.44], [5.384, 7.932, 25.539], [2.039, 2.618, 16.977], [8.021, 5.318, 17.531], [1.957, 8.755, 20.434], [6.279, 2.344, 18.056], [0.137, 0.019, 24.44], [4.451, 7.73, 21.606], [3.596, 10.363, 22.286], [0.132, 3.834, 25.964], [5.383, 9.399, 24.151], [1.873, 1.164, 21.745], [1.747, 4.29, 21.484], [9.127, 6.558, 21.628], [3.176, 9.692, 19.071], [8.973, 9.661, 21.75], [5.01, 4.646, 17.387], [0.135, 6.645, 25.907], [3.635, 1.394, 25.913], [1.884, 4.148, 24.149], [7.932, 1.335, 18.609], [5.303, 9.542, 21.728], [8.886, 9.403, 24.147], [1.886, 1.421, 23.959], [8.887, 6.674, 23.952], [8.884, 2.682, 25.533], [0.135, 9.086, 25.964], [0.094, 7.319, 16.138], [7.131, 3.832, 25.96], [5.381, 1.42, 23.953], [7.135, 1.393, 25.904], [2.412, 7.522, 22.021], [5.473, 5.729, 21.426], [5.384, 6.671, 23.955], [6.243, 6.284, 19.643], [5.382, 2.682, 25.534], [8.883, 4.151, 24.145], [8.89, 1.423, 23.951], [0.133, 5.268, 24.438], [1.886, 6.67, 23.955], [7.134, 0.016, 24.438], [2.765, 8.011, 18.056], [3.634, 3.835, 25.966], [9.754, 10.325, 13.141], [7.133, 5.268, 24.438], [3.634, 0.017, 24.444], [9.734, 6.324, 19.719], [8.822, 8.084, 15.703], [3.7, 8.988, 15.047], [3.495, 5.461, 22.291], [5.032, 9.872, 19.795], [1.887, 9.396, 24.147], [8.885, 7.935, 25.535], [7.091, 10.349, 22.332], [3.634, 6.643, 25.91], [0.134, 1.393, 25.91], [5.382, 4.149, 24.144], [3.057, 2.769, 21.535], [7.134, 9.084, 25.964], [2.257, 0.832, 19.802], [0.472, 2.65, 21.602], [10.449, 5.112, 22.311], [3.436, 0.392, 17.423], [3.991, 6.44, 15.914], [10.312, 8.383, 17.906], [7.328, 0.862, 15.088], [8.297, 3.302, 19.502], [8.715, 0.572, 20.339], [1.164, 8.544, 15.07], [9.442, 0.143, 15.588], [1.247, 7.304, 12.604], [4.773, 5.341, 12.09], [10.363, 3.929, 17.951], [5.39, 4.043, 20.391], [8.667, 2.849, 21.846], [7.787, 7.69, 18.307], [3.668, 2.797, 19.003], [1.016, 6.047, 17.425], [1.805, 6.263, 20.7], [7.875, 8.122, 21.004], [7.531, 10.091, 17.686], [5.544, 5.324, 14.36], [7.412, 6.785, 14.17], [5.747, 2.724, 12.839], [5.602, 10.095, 16.076], [9.4, 9.177, 10.76], [6.025, 7.673, 16.152], [9.356, 1.786, 17.348], [6.363, 3.112, 15.119], [4.25, 1.823, 15.524], [10.362, 8.045, 21.966], [1.169, 1.639, 12.1], [0.05, 5.826, 14.736]]}, "structure_after_r2SCAN": {"cell_angstrom": [10.5, 10.5, 31.0], "elements": "O O O O O O O O O Si O O Si Si O Si Si Si O O O O O O O Si O O O O O Si O O O O O O O O O O Si Si Si O Si O O O Si O O O Si Si O O Si Si Si O Si O Si Si O O Si O Si Si O Hf O O Hf Hf Hf O O Hf Hf O O O O Hf O O O O Hf Hf Hf Hf Hf O O O O Hf Hf O O O Hf O Hf O O O Hf Hf O O Hf O O Hf O Hf O O O Hf Hf O O O O O O Hf O O O O O O O O O O Ac O O O O O Ac Ac Ac Ac O Ac Ac Ac O O O O O Ac O Ac O O O Ac O O Ac O", "tags": "011011101101010001010010001001110010000111001101111111010001000001001111211122121221111211221111112221122222122211212222221212211111221222121111111111111111111111111111111111", "positions_angstrom": [[2.528, 2.356, 7.572], [2.575, 7.54, 10.674], [9.777, 0.976, 9.912], [9.384, 2.866, 5.299], [2.041, 0.46, 15.151], [9.952, 5.292, 12.277], [8.538, 4.339, 14.32], [5.701, 1.542, 7.957], [5.141, 1.722, 10.458], [2.427, 8.47, 9.401], [9.777, 0.232, 5.569], [9.12, 3.149, 11.267], [1.121, 2.605, 8.346], [8.717, 9.893, 11.975], [4.651, 5.591, 5.029], [5.046, 5.304, 8.184], [5.757, 1.38, 6.344], [10.118, 9.94, 9.47], [10.267, 6.33, 7.385], [7.915, 0.746, 11.532], [6.161, 8.542, 7.687], [0.676, 4.146, 8.189], [5.453, 7.594, 12.664], [8.3, 8.687, 6.017], [2.06, 7.514, 8.17], [2.782, 2.344, 5.953], [5.332, 10.397, 12.385], [6.246, 7.569, 5.244], [6.214, 5.723, 7.152], [3.026, 6.016, 13.465], [1.22, 9.618, 9.554], [8.809, 4.779, 11.16], [2.756, 3.814, 5.266], [6.211, 10.37, 5.87], [7.496, 2.427, 9.467], [10.495, 1.789, 7.505], [9.468, 9.701, 8.023], [2.093, 6.323, 5.86], [4.251, 1.66, 5.731], [3.874, 9.1, 8.979], [1.418, 2.326, 9.877], [6.065, 8.765, 10.342], [6.706, 8.83, 6.19], [8.045, 3.649, 5.886], [5.949, 8.941, 11.964], [3.498, 1.911, 12.453], [3.29, 5.213, 5.848], [7.392, 5.322, 11.641], [2.222, 9.617, 12.871], [4.947, 6.63, 9.157], [5.002, 1.522, 12.09], [5.418, 4.022, 9.134], [7.542, 8.927, 12.55], [0.406, 3.132, 13.728], [1.117, 7.121, 6.899], [8.535, 1.844, 10.523], [1.428, 1.684, 5.305], [7.371, 4.934, 5.057], [9.78, 4.975, 8.151], [2.515, 9.528, 14.429], [6.162, 5.963, 5.546], [6.855, 2.518, 5.909], [9.676, 9.382, 6.453], [8.59, 4.231, 7.326], [10.389, 1.69, 5.873], [5.276, 8.268, 9.02], [3.717, 4.89, 7.378], [0.492, 8.458, 6.207], [10.048, 4.46, 13.785], [9.254, 5.275, 9.665], [5.887, 2.439, 9.259], [3.057, 1.358, 16.11], [3.962, 8.943, 25.832], [6.886, 4.334, 18.516], [0.491, -0.011, 22.228], [7.654, 5.219, 22.096], [2.212, 2.542, 25.402], [2.213, 7.791, 25.4], [1.396, 7.122, 18.905], [7.464, 6.502, 25.768], [2.028, 3.947, 19.379], [3.962, 5.127, 24.302], [5.713, 7.79, 25.4], [2.287, 2.541, 16.86], [8.291, 5.197, 17.387], [2.242, 8.656, 20.294], [6.567, 2.216, 17.944], [0.466, -0.122, 24.301], [4.738, 7.627, 21.493], [3.906, 10.246, 22.169], [0.46, 3.693, 25.826], [5.711, 9.258, 24.012], [2.184, 1.06, 21.579], [2.104, 4.172, 21.324], [9.485, 6.422, 21.45], [3.455, 9.596, 18.922], [9.3, 9.541, 21.584], [5.263, 4.496, 17.36], [0.463, 6.503, 25.768], [3.964, 1.253, 25.774], [2.213, 4.007, 24.01], [8.229, 1.23, 18.481], [5.595, 9.417, 21.572], [9.215, 9.262, 24.008], [2.215, 1.28, 23.82], [9.216, 6.532, 23.814], [9.212, 2.54, 25.395], [0.464, 8.945, 25.826], [0.296, 7.199, 16.023], [7.46, 3.691, 25.821], [5.709, 1.278, 23.814], [7.464, 1.252, 25.765], [2.658, 7.476, 21.866], [5.789, 5.571, 21.298], [5.712, 6.53, 23.817], [6.542, 6.159, 19.55], [5.711, 2.541, 25.395], [9.212, 4.01, 24.007], [9.218, 1.282, 23.812], [0.462, 5.126, 24.3], [2.215, 6.529, 23.817], [7.463, -0.125, 24.299], [3.101, 7.895, 17.949], [3.963, 3.694, 25.828], [9.887, 10.183, 13.012], [7.462, 5.127, 24.3], [3.963, -0.124, 24.306], [10.116, 6.105, 19.6], [9.043, 7.989, 15.618], [3.874, 8.923, 14.981], [3.842, 5.292, 22.181], [5.306, 9.806, 19.671], [2.216, 9.255, 24.008], [9.214, 7.793, 25.396], [7.41, 10.166, 22.21], [3.962, 6.502, 25.772], [0.463, 1.252, 25.772], [5.71, 4.008, 24.006], [3.39, 2.631, 21.401], [7.463, 8.943, 25.825], [2.512, 0.707, 19.667], [0.808, 2.545, 21.449], [10.802, 4.986, 22.195], [3.639, 0.299, 17.299], [4.113, 6.374, 15.845], [10.592, 8.212, 17.837], [7.557, 0.785, 14.952], [8.595, 3.197, 19.38], [9.015, 0.482, 20.234], [1.335, 8.46, 14.976], [9.655, 0.014, 15.488], [1.321, 7.251, 12.553], [4.808, 5.167, 12.098], [10.654, 3.837, 17.808], [5.749, 3.877, 20.318], [8.995, 2.738, 21.681], [8.003, 7.607, 18.121], [4.013, 2.668, 18.81], [1.388, 5.952, 17.233], [2.162, 6.168, 20.586], [8.274, 7.99, 20.829], [7.845, 10.012, 17.555], [5.664, 5.224, 14.325], [7.523, 6.692, 14.088], [5.936, 2.653, 12.765], [5.836, 10.02, 15.948], [9.378, 9.102, 10.67], [6.24, 7.59, 16.153], [9.635, 1.699, 17.234], [6.563, 3.039, 15.078], [4.451, 1.704, 15.401], [10.733, 7.892, 21.867], [1.292, 1.495, 12.075], [0.17, 5.737, 14.645]]}, "run_times": ["melt and quench of 2 cells with the learned potential PET-MAD, 64 runs (174 atoms): 2,699 to 5,147 s each on 4 vCPUs (AMD EPYC, Intel Xeon).", "r²SCAN relaxation, 128 runs (174 atoms): 419 to 4,135 s each on 16 vCPUs (AMD EPYC, Intel Xeon).", "a step, with no result as it stopped with an error, 8 runs: 7 to 9 s each on 16 vCPUs (AMD EPYC, Intel Xeon)."]}